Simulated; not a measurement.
{"formula": "Dy2Ti2O7", "space_group": "Fd-3m", "property": "elastic stiffness", "method": {"name": "r²SCAN, from the stresses under strains of about 1% with the atoms relaxed, at 0 K", "program": "our DFT code", "known_error": "In our tests of r²SCAN on semiconductors and insulators without moments, the bulk modulus was typically 6% from the measured one (167 crystals), and the shear modulus 4%, mostly too high (57)."}, "notes": ["The constants are the independent ones, in Voigt's notation.", "The first three moduli are a polycrystal's, as Hill's means of Reuss's and Voigt's bounds, and they give the sound speeds and the Debye temperature. The hydrostatic bulk modulus is a single crystal's, in the limit of zero pressure. The minimum conductivity is Cahill's estimate of what vibrations alone would carry in the same solid fully disordered, at high temperature, and isn't the crystal's.", "An elastically stable crystal can still have unstable vibrations.", "With 4f held in the core, any softening from those electrons' order or their response to a strain is left out. In our tests on 19 such crystals of trivalent lanthanides, eight of them elements, the bulk modulus was typically 4% from the measured one.", "The remaining notes are on the crystal's structure and ground state.", "A real form can lie above another if it is made at high pressure or temperature. DFT can also misrank two forms, as r²SCAN puts rutile above anatase, and hcp Co above bcc.", "Dy is calculated as trivalent, with its 4f electrons held in the core, so their moment and levels are left out. Its PAW file is pslibrary's, regenerated with an added f projector that was set by agreement with VASP.", "The gap in r²SCAN is usually too narrow, but the 4f levels that are left out, above all Pr's and Tb's, can really lie inside a wide gap, and make the real one narrower still."], "values": {"bulk_modulus_GPa": 208, "shear_modulus_GPa": 113, "young_modulus_GPa": 287, "poisson_ratio": 0.27, "elastically_stable": true, "elastic_constants_GPa": {"C11": 369, "C12": 128, "C44": 108}, "density_g_per_cm3": 6.9, "hydrostatic_bulk_modulus_GPa": 208, "bulk_modulus_bounds_GPa": [208, 208], "shear_modulus_bounds_GPa": [113, 113], "universal_anisotropy_index": 0.02, "bulk_over_shear_modulus": 1.85, "young_moduli_along_x_y_z_GPa": [303, 303, 303], "linear_compressibilities_along_x_y_z_per_TPa": [1.6, 1.6, 1.6], "longitudinal_sound_speed_km_per_s": 7.21, "transverse_sound_speed_km_per_s": 4.04, "mean_sound_speed_km_per_s": 4.5, "debye_temperature_K": 591, "minimum_lattice_thermal_conductivity_W_per_m_K": 1.7}, "measured": ["The measured bulk modulus is 197 GPa, at room temperature, by resonant ultrasound spectroscopy, on a single crystal (Luan, thesis, 2011).", "The measured elastic constants are C₁₁ = 346.7 GPa, C₁₂ = 122.1 GPa and C₄₄ = 97.4 GPa, at room temperature, by resonant ultrasound spectroscopy, on a single crystal (Luan, thesis, 2011).", "Crystals usually soften as they warm, so a modulus that is measured at room temperature tends to lie below the true one at 0 K.", "Measured: C11 355 GPa (cubic pyrochlore, single crystal, 1.3 K, ultrasonic pulse-echo).", "Measured: C44 97.38 GPa (single crystal, resonant ultrasound spectroscopy).", "Measured: density 6870 kg/m³.", "Measured: density 6.87 g/cm³."], "structure": {"origin_choice": 2, "cell": {"a": 10.085}, "sites": [["Dy", "16c", 0, 0, 0], ["Ti", "16d", 0.5, 0.5, 0.5], ["O", "8a", 0.125, 0.125, 0.125], ["O", "48f", 0.4199, 0.125, 0.125]], "relaxed_in": "r²SCAN", "starting_structure": "a calculated one from the Materials Project"}, "ground_state": {"method": "r²SCAN", "program": "our DFT code", "energy_above_hull_meV_per_atom": 14, "magnetic_order_without_4f_moments": "none"}, "notes_on_the_results": {"notes": ["The remaining notes are on the crystal's structure and ground state.", "The crystal lies 14 meV per atom above another structure of this formula, one from the Materials Project in space group P2_1."]}, "run_times": {"this_property": ["Our DFT code, r²SCAN relaxation in a fixed cell for the elastic constants, 2 runs (22 atoms, 4×4×4 k-mesh, 3 steps): 15 s each on 16 vCPUs (AMD EPYC)."]}}